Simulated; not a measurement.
{"material": "amorphous Fe₆₄B₂₆Ni₁₀", "nominal_atomic_percent": {"B": 26.0, "Fe": 64.0, "Ni": 10.0}, "how_its_cells_were_made": "The learned potential PET-OMat-S 1.0 cooled 4 melts of about 100 atoms (starting temperature 2500 to 2700 K) at 69 to 73 K/ps, with its pressure corrected to DFT's, to 45% of their starting temperature, and then to 300 K in a few ps. VASP, in r²SCAN at one k-point, with collinear spin from a ferromagnetic start, then relaxed each glass's atoms and volume at 0 K. So fast a quench leaves more disorder than a real glass has, and the composition may really crystallise or unmix.", "cell": "Number 2 of 4. One cell's values scatter about the glass's.", "atoms_in_the_cell": {"B": 26, "Fe": 64, "Ni": 10}, "structure": {"method": "A learned potential's quench, relaxed in r²SCAN by VASP.", "cubic_cell_side_angstrom": 10.019, "positions_angstrom": {"B": [[2.52, 2.95, 6.89], [8.06, 1.54, 0.97], [1.91, 9.39, 9.68], [2.95, 2.48, 5.21], [8.69, 1.31, 8.02], [7.11, 4.26, 8.37], [4.37, 8.9, 1.69], [0.02, 6.02, 2.69], [0.01, 5.86, 9.15], [2.35, 4.83, 6.9], [2.23, 4.28, 1.47], [1.66, 7.7, 6.53], [3.13, 8.24, 5.8], [1.63, 3.05, 0.25], [5.91, 5.37, 5.83], [1.76, 9.68, 3.52], [8.63, 5.9, 1.52], [6.83, 7.32, 8.75], [2.17, 1.2, 6.48], [1.87, 2.66, 2.08], [7.19, 8.91, 8.28], [4.06, 7.14, 2.0], [4.55, 0.18, 8.18], [4.14, 5.8, 9.29], [9.63, 4.13, 6.42], [0.28, 8.47, 7.15]], "Fe": [[2.12, 6.21, 2.4], [5.52, 3.51, 2.37], [7.32, 9.03, 4.54], [6.5, 0.64, 7.61], [7.91, 5.39, 6.66], [0.56, 5.93, 7.12], [9.18, 2.81, 4.67], [8.06, 2.77, 6.79], [3.35, 7.68, 9.96], [7.84, 5.77, 9.59], [8.61, 7.54, 2.99], [7.13, 6.43, 4.49], [9.44, 0.09, 3.92], [4.22, 1.68, 6.74], [7.81, 3.64, 1.01], [4.99, 8.19, 8.13], [5.65, 4.24, 9.88], [5.47, 0.13, 3.36], [2.8, 9.34, 7.58], [5.67, 5.77, 7.88], [5.99, 7.92, 2.73], [5.91, 1.52, 1.16], [3.7, 4.0, 8.34], [0.89, 4.19, 3.17], [1.38, 3.86, 5.43], [3.18, 3.71, 3.39], [2.19, 8.67, 1.71], [9.7, 2.19, 2.23], [3.21, 6.55, 7.5], [6.93, 7.68, 6.59], [5.56, 6.88, 0.3], [1.07, 9.63, 5.64], [0.41, 0.1, 8.42], [6.92, 1.31, 5.35], [0.34, 2.01, 6.84], [4.93, 2.26, 4.43], [7.81, 7.83, 0.74], [1.24, 3.84, 8.32], [2.31, 6.17, 5.02], [6.63, 5.71, 2.03], [4.97, 1.98, 9.05], [8.66, 9.77, 6.69], [3.75, 0.16, 0.12], [9.77, 2.11, 9.71], [5.91, 9.29, 0.12], [9.21, 7.68, 5.56], [4.67, 5.69, 3.69], [3.37, 0.84, 2.49], [0.1, 4.5, 0.84], [8.91, 7.71, 8.46], [7.4, 1.96, 3.11], [6.71, 3.89, 4.63], [1.51, 1.01, 0.94], [5.14, 9.39, 5.89], [3.59, 8.28, 3.71], [3.25, 0.33, 4.93], [2.39, 1.63, 8.65], [9.89, 9.36, 0.95], [2.08, 5.53, 9.74], [5.86, 3.4, 6.99], [8.46, 4.5, 3.07], [1.42, 1.7, 3.92], [4.02, 4.39, 5.77], [1.27, 7.65, 8.76]], "Ni": [[4.77, 7.01, 5.68], [9.68, 5.55, 4.77], [9.07, 4.13, 8.49], [7.7, 9.83, 2.04], [7.31, 2.39, 9.1], [4.04, 5.23, 1.3], [0.19, 7.0, 0.85], [3.59, 2.75, 0.86], [0.84, 7.88, 3.63], [8.17, 0.11, 9.54]]}}, "density": {"method": "The volume that VASP's r²SCAN gave after the learned potential's quench.", "known_error": "Against 31 measured amorphous metals it was 3% high on average, and its root-mean-square error in a change was 9%.", "g_per_cm3": 7.33}}